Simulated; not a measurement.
{"formula": "La5Cu2Ge", "space_group": "I4/mcm", "property": "a calculation that gave no result", "of": {"calculation": "magnetocrystalline anisotropy", "settings": {"functional": "r2SCAN", "self-consistent": false}}, "method": {"name": "magnetocrystalline anisotropy, for the crystal as relaxed in r²SCAN", "program": "dft"}, "caution": "The crystal's structure or ground state is in some doubt; see the notes after the results.", "structure": {"cell": {"a": 8.25, "c": 13.03}, "sites": [["La", "4c", 0, 0, 0], ["La", "16l", 0.1624, 0.6624, 0.1471], ["Cu", "8h", 0.3786, 0.8786, 0], ["Ge", "4a", 0, 0, 0.25]], "relaxed_in": "r²SCAN", "starting_structure": "a calculated one from the Alexandria database"}, "ground_state": {"method": "r²SCAN", "program": "dft", "energy_above_hull_meV_per_atom": 45, "magnetic_order": "ferromagnetic", "kind_of_order_is_decided_in_this_method": false}, "notes_on_the_results": {"notes": ["The anisotropy is not settled, since the spins' response to spin–orbit coupling could not be solved.", "The remaining notes are on the crystal's structure and ground state.", "The magnetic order is undecided, since the lowest states are too close to rank with confidence. DFT often gives a metal weak moments that the real one lacks, so this one's may not be real."]}, "run_times": {"this_calculation": ["r²SCAN single point with force-theorem magnetic anisotropy, stopped by an error (16 atoms, 5×5×5 k-mesh, spin-polarised): 2.0 min on 16 vCPUs (Intel Xeon)."]}}